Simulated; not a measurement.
{"formula": "Cu7Ag", "space_group": "P-1", "property": "relaxed structure and formation energy", "method": {"name": "r²SCAN", "program": "dft", "known_error": "On alloys and other crystals with few anions or none in our tests, it missed measured formation enthalpies by 0.05 eV per atom and volumes by 1.5% on average. Its competing phases and elements may have used any of our builds. Put on one zero, their energies agreed within 0.13 meV per atom in nine of ten, but about one magnetic run in fifty ended in another state."}, "notes": ["A learned potential took the relaxation's first steps, and DFT finished it. No distortion of lower symmetry was looked for, except any that an order of spins or orbitals brings, so the crystal may be unstable against one.", "The hull is built from a list of measured and predicted phases of these elements, in the same method. Most of those were relaxed by a learned potential and then loosely by DFT, which in a few left the potential's cell as it was.", "In our tests the cohesive energies of 22 transition metals missed by 0.4 eV per atom on average, and a compound carries its elements' errors in proportion.", "The states at the Fermi level are averaged over about 0.1 eV.", "A label such as Cu1 counts that element's sites, in the structure's order.", "The formation energy is relative to fcc Cu and fcc Ag."], "structure": {"cell": {"a": 4.461, "b": 4.467, "c": 5.201, "alpha": 90.28, "beta": 106.65, "gamma": 99.87}, "sites": [["Cu", "1a", 0, 0, 0], ["Cu", "2i", -0.0003, 0.4983, 0.7599], ["Cu", "2i", 0.4892, 0.7496, 0.1175], ["Cu", "2i", 0.4976, 0.7355, 0.6314], ["Ag", "1b", 0, 0, 0.5]], "relaxed_in": "r²SCAN", "before_relaxation": {"source": "a calculated one from the Open Quantum Materials Database", "space_group": "P-1", "cell": {"a": 4.517, "b": 4.52, "c": 5.248, "alpha": 90.08, "beta": 106.89, "gamma": 99.67}, "sites": [["Cu", "1a", 0, 0, 0], ["Cu", "2i", 0, 0.4993, 0.7599], ["Cu", "2i", 0.4897, 0.7467, 0.1175], ["Cu", "2i", 0.4991, 0.7387, 0.6302], ["Ag", "1b", 0, 0, 0.5]]}}, "values": {"formation_energy_eV_per_atom": 0.061, "energy_above_hull_meV_per_atom": 61, "cohesive_energy_eV_per_atom": 3.71, "band_gap_eV": 0.0, "states_at_fermi_level_per_eV_per_atom": 0.28, "unenhanced_sommerfeld_coefficient_mJ_per_K2_per_mol_of_atoms": 0.66, "density_g_per_cm3": 9.4, "volume_Å3_per_atom": 12.21, "magnetic_order": "none", "dimensions_of_bonding": 3, "is_polar": false, "nearest_neighbours_Å": {"Cu–Cu": 2.5, "Cu–Ag": 2.6}, "neighbours": {"Cu1": "10 Cu at 2.54 to 2.60 Å and 2 Ag at 2.60 Å [cuboctahedron]", "Cu2": "10 Cu at 2.50 to 2.70 Å and 2 Ag at 2.60 and 2.62 Å [cuboctahedron]", "Cu3": "11 Cu at 2.51 to 2.66 Å and 1 Ag at 2.63 Å [cuboctahedron]", "Cu4": "10 Cu at 2.51 to 2.74 Å and 2 Ag at 2.61 and 2.62 Å [cuboctahedron]", "Ag": "12 Cu at 2.60 to 2.63 Å [cuboctahedron]"}, "lowest_mixture_of_other_formulas": [{"formula": "Cu", "share_of_atoms": 0.875}, {"formula": "Ag", "share_of_atoms": 0.125}], "energy_above_that_mixture_meV_per_atom": 61}, "notes_on_the_results": {"notes": ["Another structure of this formula, one from OQMD in space group Pmmm, lies 10 meV per atom below the crystal. That structure has a formation energy of 0.051 eV per atom and 12.2 Å³ per atom, and is listed with 8 atoms in its primitive cell. On its own mesh of k-points, that structure's gap is zero in r²SCAN.", "No lower state came from starting with parallel spins."]}, "run_times": {"relaxation_and_ground_state": ["The learned potential PET-MAD, first guess at the structure, which DFT may not use (8 atoms): 9 s on 4 vCPUs (Intel Xeon).", "r²SCAN single point, 2 runs (8 atoms): 19 s (336 k-points, light settings) and 20 s (100 k-points, spin-polarised) on 4 vCPUs (AMD EPYC).", "r²SCAN single point, 3 runs (8 atoms): from 11 s (336 k-points, spin-polarised, light settings) to 20 s (968 k-points) on 16 vCPUs (AMD EPYC), summing to 44 s.", "r²SCAN relaxation, 2 runs (8 atoms): 20 s (420 k-points, 8 steps) and 33 s (968 k-points, 6 steps) on 16 vCPUs (AMD EPYC).", "r²SCAN single point with band energies, 2 runs (8 atoms, 480 k-points, bands at 587 k-points): 19 s each on 16 vCPUs (AMD EPYC).", "Together these used 39 vCPU-minutes."]}}